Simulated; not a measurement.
{"formula": "K2FeNp3O12", "space_group": "P-1", "property": "electric field gradients and quadrupole couplings", "method": {"name": "r²SCAN+U (U = 2.5 eV on Fe and 1 eV on Np)", "program": "dft", "known_error": "In our tests on 74 crystals, none a known magnet or with a U, 83 quadrupole couplings lay typically 10% from the measured ones, but small ones can be far off, and in four salts with nearly degenerate d orbitals Fe's Mössbauer splittings were mostly 1.6 to 3 times too large."}, "notes": ["The gradients are for atoms at rest. Vzz is the tensor's principal value of largest size. A coupling is the size of eQVzz/h, for the isotope's tabulated quadrupole moment Q (Stone, IAEA, INDC(NDS)-0833, 2021). A site's number counts its element's sites in the structure's order.", "Spin–orbit coupling is left out, which can move the gradients at and beside Np. In our tests it moved some heavy elements' by next to nothing, and Bi's in Bi₂Se₃ by over half.", "The gradients are those of the magnetic state, whose order, uneven filling of the orbitals or slight distortion can give a site a gradient or an asymmetry that the structure's symmetry forbids. Where it makes a site's atoms differ, the largest is given. An NQR line leaves out the hyperfine field of that order, which would split it.", "The remaining notes are on the crystal's structure and ground state.", "The ground state's moments on neptunium are the spins alone, without the orbital moments that spin–orbit coupling brings. The real moments on neptunium, and their order, may be quite different, or they may vanish.", "In our tests on oxides, the gap in r²SCAN with a U missed measured ones by 0.5 eV on average, and was about as often too wide as too narrow.", "With spin–orbit coupling a gap in r²SCAN+U is usually too narrow, so it needn't be nearer the real one than the gap without.", "r²SCAN+U can choose the wrong magnetic order, or give one to a crystal that really has none.", "With a U, an order of the d orbitals can distort a crystal far more than it really does."], "caution": "Some of these results are doubtful; see the notes after them.", "structure": {"cell": {"a": 7.402, "b": 7.444, "c": 7.447, "alpha": 64.08, "beta": 63.79, "gamma": 64.19}, "sites": [["K", "2i", 0.4876, 0.6866, 0.6861], ["Fe", "1a", 0, 0, 0], ["Np", "1b", 0, 0, 0.5], ["Np", "1c", 0, 0.5, 0], ["Np", "1d", 0.5, 0, 0], ["O", "2i", 0.0585, 0.0532, 0.6966], ["O", "2i", 0.0682, 0.6904, 0.0497], ["O", "2i", 0.0753, 0.6548, 0.7038], ["O", "2i", 0.3039, 0.9481, 0.935], ["O", "2i", 0.3099, 0.9363, 0.3397], ["O", "2i", 0.3341, 0.3103, 0.9481]], "relaxed_in": "r²SCAN+U (U = 2.5 eV on Fe and 1 eV on Np)", "starting_structure": "a calculated one from the Alexandria database"}, "values": {"sites": {"K": {"Vzz_1e21_V_per_m2": -0.57, "asymmetry": 0.85, "Vzz_axis": "at 13° to its shortest bond (to O)", "isotope": "39K", "quadrupole_coupling_size_MHz": 0.826, "highest_NQR_line_MHz": 0.46}, "Fe": {"Vzz_1e21_V_per_m2": 3.3, "asymmetry": 0.49}, "Np1": {"Vzz_1e21_V_per_m2": null}, "Np2": {"Vzz_1e21_V_per_m2": null}, "Np3": {"Vzz_1e21_V_per_m2": null}, "O1": {"Vzz_1e21_V_per_m2": 5.43, "asymmetry": 0.52, "isotope": "17O", "quadrupole_coupling_size_MHz": 3.36, "highest_NQR_line_MHz": 0.962}, "O2": {"Vzz_1e21_V_per_m2": 5.73, "asymmetry": 0.47, "isotope": "17O", "quadrupole_coupling_size_MHz": 3.55, "highest_NQR_line_MHz": 1.02}, "O3": {"Vzz_1e21_V_per_m2": 4.64, "asymmetry": 0.57, "isotope": "17O", "quadrupole_coupling_size_MHz": 2.87, "highest_NQR_line_MHz": 0.816}, "O4": {"Vzz_1e21_V_per_m2": 5.42, "asymmetry": 0.41, "isotope": "17O", "quadrupole_coupling_size_MHz": 3.35, "highest_NQR_line_MHz": 0.975}, "O5": {"Vzz_1e21_V_per_m2": 3.48, "asymmetry": 0.95, "isotope": "17O", "quadrupole_coupling_size_MHz": 2.16, "highest_NQR_line_MHz": 0.575}, "O6": {"Vzz_1e21_V_per_m2": 3.58, "asymmetry": 0.55, "isotope": "17O", "quadrupole_coupling_size_MHz": 2.22, "highest_NQR_line_MHz": 0.632}}}, "ground_state": {"method": "r²SCAN+U", "program": "dft", "energy_above_hull_meV_per_atom": 83, "magnetic_order": "ferromagnetic"}, "notes_on_the_results": {"notes": ["In 10²¹ V/m², Vzz comes out as −26.1 (asymmetry 0.87) at Np1, −44.5 (asymmetry 0.36) at Np2 and +18.9 (asymmetry 0.58) at Np3. That isn't given as a value, since the f shell may be partly filled, and this calculation can't be relied on for which of its orbitals are filled.", "Where the asymmetry is near 1, Vzz's sign and axis say little.", "The remaining notes are on the crystal's structure and ground state.", "The crystal's relaxation began in space group R-3m with 18 atoms in the primitive cell, and didn't keep that symmetry.", "The electrons with a U may settle in several states, and this is the lowest that a search found in this cell."]}, "run_times": {"this_property": ["r²SCAN+U single point with electric field gradients (18 atoms, 144 k-points, spin-polarised): 52 s on 16 vCPUs (AMD EPYC)."]}}